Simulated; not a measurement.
{"formula": "GeSi", "space_group": "F-43m", "property": "point defect", "of": {"defect": "W on Si's site"}, "method": {"name": "HSE06 supercell at one k-point, with the atoms relaxed from where r²SCAN left them after a search in PBEsol, and corrected for its size, with r²SCAN's changes of energy in a larger supercell of 128 atoms", "program": "VASP 6.6.1, with our DFT code for the band gap and the permittivities, and pydefect 0.10.1 for the correction", "known_error": "Twelve levels of V to Ni in five semiconductors, none an oxide or halide, lay 0.2 eV too near the valence band on average and up to 0.75; those tests had no larger supercell, no relaxation in the hybrid and no 4d or 5d guest. This method failed a later check on impurities of many sorts, though it would have passed without the cases in Ge. It missed 11 of 52 measured levels, and we allowed at most a fifth. With each missed one put at a band edge, it was off by 17% of the gap on average, and a guess of mid-gap by 24%. That leaves out 54 more, which it hadn't settled or hadn't been run for. Of the 33 in hosts other than Ge it missed 2, and was off by 9%, against that guess's 24%."}, "notes": ["Where W has a partly filled d or f shell, its levels are less sure, since its starting structures and spins come from semilocal functionals, and a hybrid too can misplace such a shell.", "Each charge's spin was chosen at a k-point that splits degenerate levels, and in PBEsol unless another came close there, so a higher one may be the true one. Only the nearest neighbours are listed, so longer bonds may be left out.", "Spin–orbit coupling is left out, though it is strong in the 5d shell of W, so any level or spin that involves that shell is less sure."], "caution": "Some of these results are doubtful; see the notes after them.", "values": {"host_band_gap_eV": 1.1, "stable_charges": [0], "transition_levels": []}, "structure": {"cell": {"a": 5.545}, "sites": [["Ge", "4a", 0, 0, 0], ["Si", "4c", 0.25, 0.25, 0.25]], "relaxed_in": "r²SCAN", "starting_structure": "a calculated one from the Materials Project"}, "ground_state": {"method": "r²SCAN", "program": "our DFT code", "energy_above_hull_meV_per_atom": 13, "magnetic_order": "none"}, "notes_on_the_results": {"notes": ["Charges from +2 to −2 were calculated, in a supercell of 54 atoms whose images lie 11.8 Å apart. There, at one mean-value k-point, away from Γ, VASP relaxed 25 defect structures with PBEsol, and then, with r²SCAN, the best at each charge that the defect held. A relaxation stops, often at its first step in the second functional, once it is predicted to gain under 4 meV more in the first or 8 meV in the second, and that gain is counted. One that runs out of steps may have up to 50 meV left. The size correction (after Kumagai and Oba) uses a static permittivity of 13.0.", "VASP then relaxed the perfect cell and five of the defect's structures in HSE06, on the same lattice. The perfect cell's atoms hardly moved. The valence-band top is the perfect cell's highest level, moved by r²SCAN's step from its k-point to the true top, and the gap of 1.1 eV is HSE06's by our DFT code.", "With r²SCAN, VASP also relaxed the states that are stable or nearly so in a larger supercell, of 128 atoms whose images lie 15.7 Å apart, and corrected them likewise. That changed their energies by +0.01 eV at 0 and −0.04 eV at −1. HSE06 wasn't run in that cell, and its energies at those charges are given the same changes.", "The defect is neutral at every Fermi level, with no level found in the gap. No positive state was found to be stable in the gap. No negative state was found to be stable in the gap (though the crossing (0/−1) lies only 0.02 eV inside the conduction band).", "Counting from the valence-band top, the study from r²SCAN's energies, in the same gap, has (0/−1) at 1.04 eV.", "At a charge of 0, with two unpaired electrons and 87% of the atoms' spin on one W, it has 4 Ge at 2.46 to 2.48 Å, where Si had 4 Ge at 2.40 Å.", "The defect's own relaxation in HSE06 gained 0.01 eV at +2, 0.00 eV at 0, 0.00 eV at −1 and 0.00 eV at −2.", "In r²SCAN another spin lay about as low at a charge of −1. The hybrid may not have been run with that spin, so such a charge may be more stable than it seems here.", "Another form of this crystal is 5 meV per atom lower, so this one may be unstable to a distortion that this supercell can't hold.", "The functionals r²SCAN and HSE06 disagree on whether this defect can turn negative (an acceptor level): in r²SCAN it is stable at a charge of 0 and −1; in HSE06 at 0. A level counts here however deep it is, and needn't dope the crystal. Further charges may be stable in r²SCAN. No level has a value in two of them. These results aren't independent: the hybrid starts from r²SCAN's structures and spins and tries no other charge, and r²SCAN takes HSE06's band edges. The defect wasn't calculated in DD-RSH-CAM.", "Across a series of dopants on Si's site in this crystal, r²SCAN, HSE06 and DD-RSH-CAM mostly agree on the trend of the levels that all three give as values. Among 7 dopants, 18 pairs of those levels have the same charges and lie at least 5% of the gap apart in some functional, and all three put 15 of these pairs in the same order. That leaves out any level that one of them doesn't settle, on which they may agree less. On whether a dopant can turn positive, negative, both or neither anywhere in the gap, they agree for 11 of the 14 whose stable charges all three give.", "The remaining notes are on the crystal's structure and ground state.", "At its size, the gap in r²SCAN is typically 20 to 40% too narrow, by our tests, and can be under half the real one."]}, "run_times": {"this_property": ["Our DFT code, r²SCAN single point (2 atoms, 6×6×6 k-mesh): 2 s on 4 vCPUs (AMD EPYC 9R05).", "Our DFT code, HSE06 single point with band energies (2 atoms, 7×7×7 k-mesh, bands at 3 k-points): 6 s on 16 vCPUs (AMD EPYC).", "Our DFT code, r²SCAN single point with band energies (2 atoms, 432 k-points, bands at 4 k-points): 3 s on 4 vCPUs (Intel Xeon 6975P-C).", "Our DFT code, r²SCAN DFPT Γ-point phonons, permittivity and Born charges with their ground state (2 atoms, 7×7×7 k-mesh, 10×10×10 k-mesh for the density and further k-points of its own for the field's response): 12 s on 4 vCPUs (Intel Xeon 6975P-C).", "pydefect, finite-size charge corrections, 32 runs: 1 to 2 s each on 4 vCPUs, summing to 62 s.", "Its runs, timed or not, include those on the perfect crystal, and the semilocal search for the defect's structures."]}}